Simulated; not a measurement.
{"formula": "Na3SbS4", "space_group": "P-42_1c", "property": "the optical frequencies, with the atoms that move in each", "method": {"name": "lattice dynamics at Γ, starting from the crystal as relaxed in revPBE", "program": "our DFT code", "run_in": "revPBE", "as_run": ["Our DFT code calculated the vibrations at Γ by perturbation theory in revPBE, for the relaxed crystal."], "in_general": "The harmonic frequencies at the zone centre of the primitive cell are calculated in the ground state's own method and magnetic order, for a metal or an insulator. They leave out the longitudinal shift, anharmonicity and the rest of the zone, so they can't show that a crystal is stable. Against 15 or more crystals' measurements, r²SCAN's and HSE06's highest frequency was typically 2 or 3% off, more if soft. Our DFT code gives the force constants, or VASP the forces on displaced atoms, from which our own scripts take them. The scripts impose the crystal's symmetry and the acoustic sum rule, and find the modes."}, "notes": ["Our DFT code calculated the vibrations at Γ by perturbation theory in revPBE, for the relaxed crystal."], "caution": "Some of these results are doubtful; see the notes after them.", "values": {"lowest_optical_vibration_at_Γ_in_cm⁻¹": 12, "highest_vibration_at_Γ_without_the_longitudinal_shift_in_cm⁻¹": 370}, "structure": {"cell": {"a": 7.378, "c": 7.571}, "sites": [["Na", "2a", 0, 0, 0], ["Na", "4d", 0, 0.5, 0.0955], ["Sb", "2b", 0, 0, 0.5], ["S", "8e", 0.1672, 0.2046, 0.3218]], "relaxed_in": "revPBE", "starting_structure": "a measured one from the Crystallography Open Database"}, "notes_on_the_results": {"notes": ["Optical vibrations at Γ in cm⁻¹, each with the element that has the largest share of its kinetic energy: 12 (×2, 48% Na), 37 (×2, 83% Na), 44 (83% Na), 53 (100% Na), 56 (×2, 61% S), 64 (54% Sb), 68 (×2, 40% Na), 87 (×2, 61% S), 96 (100% S), 110 (80% Na), 111 (89% Na), 113 (73% S), 114 (×2, 77% Na), 117 (62% Na), 123 (×2, 87% Na), 124 (81% Na), 141 (100% S), 145 (×2, 64% Na), 152 (×2, 82% Na), 152 (68% S), 161 (88% S), 164 (89% S), 179 (78% S), 179 (×2, 69% S), 182 (95% S), 199 (×2, 71% S), 342 (100% S), 343 (100% S), 356 (77% S), 357 (×2, 77% S), 369 (73% S), 370 (×2, 72% S). In a polar crystal these are the transverse frequencies.", "The lowest frequency is too near zero to tell whether the crystal would distort, since for such a vibration a real one under 20 cm⁻¹ can't be told from an imaginary one.", "Each element's frequency in cm⁻¹, if one of its atoms moved in every primitive cell, all in step, with the other atoms held, as a root mean square over sites and directions: Na 111, Sb 199 and S 217. The root mean square of all the frequencies at Γ, with the three acoustic ones as zero, is 182 cm⁻¹."], "on_the_method": {"caveats": ["The lowest frequency is too near zero to tell whether the crystal would distort, since for such a vibration a real one under 20 cm⁻¹ can't be told from an imaginary one."]}}, "run_times": {"this_calculation": ["Our DFT code, revPBE DFPT Γ-point phonons with their ground state (16 atoms, 36 k-points): 35 s on 16 vCPUs (Intel Xeon)."]}}